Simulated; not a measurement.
{"material": "amorphous SiO₂/largely crystalline HfO₂ with an oxide layer of 75% Ag and 25% Mg", "family": "dipole layers between amorphous silica and largely crystalline hafnia", "design": {"dopant": "Mg", "codopant": "Ag", "share": 75}, "added_cations_1e14_per_cm2": {"Ag": 5.44, "Mg": 1.81}, "method": "Learned potentials made this structure. NEP89 quenched the two films, and PET-MAD relaxed them, and then, with every mass set to 25 u, melted the middle of the stack at 5000 K, held it at 3200 K for 4.5 ps, cooled it to 1400 K in 9 ps and then to 100 K, and relaxed it. r²SCAN at 500 eV (PAW, Γ point, dipole correction) then relaxed it for up to 12 steps, towards 0.12 eV/Å. Atoms tagged 0 stayed where the potentials put them, and those tagged 2 moved as one body. The undoped stacks' and crystalline oxides' values were calculated beforehand in the DFT code, with the same PAW files. A threshold shift is the vacuum step of a blank, which is the same stack with a layer of HfO₂, less this stack's.", "check_against_measurements": "This method missed its check: for six elements, differences between mean shifts were 0.32 V off, where 0.25 was allowed and predicting no change gives 0.44. That supports a large change's direction, and not its size. The other quantities are unchecked. No measured shift was compared for Ag.", "limits": "There is no silicon channel, gate metal or fixed charge, and the layer was put at the interface by hand. The potentials have no explicit long-range electrostatics. PET-MAD's energies favour large dipoles more than r²SCAN's do, so it probably exaggerates differences between layers. The slab's free faces can set its gap. The melt's height is fixed by an assumed volume for each oxide, which the added thickness mostly repeats.", "note": "This is one small glass. Its step scatters from glass to glass by 0.6 to 1.2 V, depending on the layer, so only the mean of many is a prediction. A state's shares are as the DFT code divides it among the atoms, and another division would give other shares.", "zero_of_the_shifts": "The blank only adds HfO₂ to HfO₂, which should shift nothing, yet its vacuum step lies 0.26 ± 0.05 V from that of the stack with no layer, for an unknown cause. So the zero of these shifts is unsure by about that much, and those from the blank were mostly more negative than the measured ones.", "threshold_shift_of_all_cells_V": {"mean": -0.831, "standard_error": 0.078, "cells": 123, "mean_from_the_stack_with_no_layer": -0.569}, "r2SCAN": {"vacuum_step_hafnia_less_silica_eV": -1.226, "slab_gap_eV": 2.506, "highest_filled_state_shares": {"O": 0.41, "Si": 0.0, "Hf": 0.02, "Ag": 0.56, "Mg": 0.0}, "lowest_empty_state_shares": {"O": 0.41, "Si": 0.04, "Hf": 0.02, "Ag": 0.52, "Mg": 0.01}, "threshold_shift_V": -0.235, "largest_force_left_eV_per_angstrom": 0.07, "dopants": {"Ag": {"effective_coordination_number": 2.71, "oxygen_bond_angstrom": 2.295, "share_of_its_oxygens_on_Si": 0.69, "share_of_its_oxygens_on_Hf": 0.54}, "Mg": {"effective_coordination_number": 4.2, "oxygen_bond_angstrom": 2.051, "share_of_its_oxygens_on_Si": 0.22, "share_of_its_oxygens_on_Hf": 0.78}}, "Si_O_Si_bridges": 44, "oxygens_on_one_Si": 8, "O_O_bonds": 0}, "structure_from_the_learned_potentials": {"cell_angstrom": [10.5, 10.5, 29.0], "elements": "O Si O O O O O O O O O O O Si Si Si O O Si Si O O O O Si Si O Si Si O Si O Si O O O O Si O Si Si O O O Si O O O O O Si O O O O O O O Si O Si O Si O O Si Si Si Si O O O Hf O O Hf Hf O O O O O O O O O O O O Hf O O O Hf O Hf O O O O O O Hf O Hf O O Hf Hf Hf O O Hf O O O Hf Hf O O O O Hf O Hf Hf O Hf O Hf O Hf O O Hf Hf O O O Hf O O O Hf O Ag O Ag O Ag Mg Ag Ag Mg O Ag O", "tags": "0110011100010000110011011111000110010011100000101001011000011110001100111112112222211121222111121121222111221121222211221121212211222112221112121111111111111", "positions_angstrom": [[9.02, 7.674, 6.354], [9.415, 3.318, 11.698], [2.418, 8.455, 13.752], [6.569, 7.898, 8.964], [5.704, 0.952, 8.005], [5.645, 8.691, 11.919], [7.96, 2.555, 11.481], [2.362, 1.455, 10.409], [7.184, 9.766, 6.416], [5.627, 4.313, 5.788], [6.888, 3.154, 7.672], [3.905, 7.914, 10.293], [9.786, 10.264, 6.313], [10.114, 6.482, 6.692], [3.222, 9.884, 6.634], [6.782, 3.162, 6.044], [9.316, 4.152, 13.088], [10.235, 8.553, 12.999], [4.653, 4.762, 7.053], [9.652, 3.538, 6.328], [5.827, 6.219, 10.748], [1.769, 9.448, 9.873], [3.261, 10.345, 8.186], [5.739, 2.668, 10.081], [6.337, 2.449, 11.591], [1.322, 8.785, 12.597], [1.451, 10.426, 12.381], [8.703, 8.502, 12.473], [9.175, 4.836, 8.95], [6.327, 1.685, 5.554], [5.993, 0.391, 6.482], [7.008, 10.135, 10.202], [4.812, 7.305, 11.492], [0.166, 2.249, 6.187], [3.303, 5.57, 6.629], [1.544, 7.65, 11.414], [5.41, 5.811, 8.019], [2.508, 6.942, 7.046], [4.059, 6.448, 12.575], [3.744, 8.435, 14.744], [7.743, 8.813, 9.624], [2.224, 7.022, 8.638], [3.272, 8.268, 6.553], [9.987, 6.098, 8.284], [8.67, 9.215, 6.844], [1.891, 0.118, 6.012], [8.531, 8.076, 10.891], [4.352, 3.371, 7.89], [7.93, 9.933, 12.589], [10.084, 5.055, 5.882], [0.534, 0.724, 6.716], [9.69, 4.286, 10.4], [1.067, 7.062, 6.334], [0.148, 2.212, 11.776], [1.987, 3.808, 17.681], [8.748, 9.251, 8.466], [8.274, 3.358, 5.472], [9.363, 3.619, 7.911], [5.638, 2.512, 8.478], [2.606, 2.359, 12.872], [6.526, 10.037, 11.744], [5.234, 7.902, 14.317], [2.329, 7.95, 9.995], [4.597, 10.316, 5.914], [0.81, 0.624, 8.346], [6.348, 6.304, 9.219], [1.626, 1.499, 11.907], [6.78, 8.1, 14.738], [2.168, 0.381, 9.235], [7.698, 5.417, 9.214], [5.659, 3.354, 12.743], [3.422, 7.59, 16.045], [3.425, 7.592, 18.011], [1.811, 6.468, 17.917], [7.189, 8.799, 19.826], [1.988, 0.769, 23.095], [1.809, 10.174, 19.352], [7.301, 6.102, 19.536], [3.736, 7.168, 23.527], [3.736, 9.975, 23.467], [7.235, 9.977, 23.475], [7.238, 1.918, 23.526], [3.737, 4.726, 23.472], [5.134, 1.218, 18.221], [7.44, 0.829, 19.25], [10.476, 0.787, 19.044], [8.977, 4.772, 21.519], [0.127, 6.074, 19.747], [8.986, 7.493, 21.711], [8.986, 0.771, 23.098], [5.485, 10.02, 21.514], [5.563, 3.864, 17.82], [4.0, 10.04, 15.073], [5.648, 10.123, 19.395], [0.217, 8.872, 19.903], [1.987, 6.02, 23.1], [8.952, 8.824, 17.81], [6.954, 9.67, 15.137], [8.976, 10.021, 21.513], [2.361, 1.377, 18.408], [7.235, 4.728, 23.481], [5.486, 4.772, 21.518], [5.488, 0.77, 23.099], [5.38, 6.74, 18.045], [7.122, 2.512, 18.139], [3.774, 9.182, 19.692], [3.737, 1.916, 23.525], [0.238, 3.356, 21.999], [0.461, 2.449, 18.003], [1.889, 5.096, 19.397], [1.984, 4.768, 21.517], [1.897, 9.041, 17.823], [3.739, 8.606, 21.996], [1.988, 2.241, 21.708], [5.487, 7.493, 21.714], [1.984, 10.016, 21.512], [5.417, 5.185, 19.42], [9.019, 4.941, 19.361], [0.235, 9.975, 23.465], [0.238, 7.168, 23.525], [9.01, 6.169, 17.675], [9.002, 3.322, 17.917], [0.238, 8.605, 21.995], [0.232, 1.674, 16.149], [7.237, 3.361, 22.002], [8.988, 9.986, 19.407], [7.238, 7.169, 23.528], [3.738, 3.357, 21.999], [0.309, 3.544, 19.813], [5.576, 0.32, 16.217], [0.239, 1.916, 23.524], [8.986, 6.022, 23.102], [5.489, 2.243, 21.713], [7.225, 7.112, 15.925], [7.329, 7.437, 17.948], [5.488, 6.021, 23.103], [8.987, 2.245, 21.711], [0.236, 4.726, 23.47], [7.207, 3.611, 19.896], [3.763, 2.75, 17.779], [3.77, 3.618, 19.743], [1.987, 7.49, 21.71], [7.086, 1.611, 16.342], [7.236, 8.61, 21.999], [5.82, 0.945, 12.126], [3.125, 4.557, 12.463], [7.798, 7.557, 13.487], [6.883, 5.302, 12.957], [5.782, 9.284, 17.581], [2.009, 0.528, 15.541], [0.126, 7.488, 18.257], [10.025, 2.952, 14.653], [8.783, 5.358, 15.493], [4.308, 2.349, 13.861], [3.618, 6.203, 19.676], [8.995, 0.214, 15.943], [4.28, 2.069, 15.84]]}, "structure_after_r2SCAN": {"cell_angstrom": [10.5, 10.5, 29.0], "elements": "O Si O O O O O O O O O O O Si Si Si O O Si Si O O O O Si Si O Si Si O Si O Si O O O O Si O Si Si O O O Si O O O O O Si O O O O O O O Si O Si O Si O O Si Si Si Si O O O Hf O O Hf Hf O O O O O O O O O O O O Hf O O O Hf O Hf O O O O O O Hf O Hf O O Hf Hf Hf O O Hf O O O Hf Hf O O O O Hf O Hf Hf O Hf O Hf O Hf O O Hf Hf O O O Hf O O O Hf O Ag O Ag O Ag Mg Ag Ag Mg O Ag O", "tags": "0110011100010000110011011111000110010011100000101001011000011110001100111112112222211121222111121121222111221121222211221121212211222112221112121111111111111", "positions_angstrom": [[9.02, 7.674, 6.354], [9.411, 3.252, 11.66], [2.313, 8.283, 13.695], [6.569, 7.898, 8.964], [5.704, 0.952, 8.005], [5.595, 8.667, 11.917], [7.951, 2.505, 11.435], [2.379, 1.44, 10.412], [7.184, 9.766, 6.416], [5.627, 4.313, 5.788], [6.888, 3.154, 7.672], [3.88, 7.976, 10.261], [9.786, 10.264, 6.313], [10.114, 6.482, 6.692], [3.222, 9.884, 6.634], [6.782, 3.162, 6.044], [9.326, 4.048, 13.068], [10.183, 8.512, 12.976], [4.653, 4.762, 7.053], [9.652, 3.538, 6.328], [5.802, 6.22, 10.739], [1.744, 9.458, 9.865], [3.261, 10.345, 8.186], [5.715, 2.651, 10.08], [6.332, 2.411, 11.575], [1.261, 8.718, 12.55], [1.441, 10.367, 12.372], [8.664, 8.444, 12.43], [9.175, 4.836, 8.95], [6.327, 1.685, 5.554], [5.993, 0.391, 6.482], [6.987, 10.124, 10.204], [4.75, 7.291, 11.443], [0.166, 2.249, 6.187], [3.303, 5.57, 6.629], [1.459, 7.615, 11.337], [5.41, 5.811, 8.019], [2.508, 6.942, 7.046], [3.872, 6.413, 12.411], [3.666, 8.125, 14.636], [7.734, 8.818, 9.614], [2.224, 7.022, 8.638], [3.272, 8.268, 6.553], [9.987, 6.098, 8.284], [8.67, 9.215, 6.844], [1.891, 0.118, 6.012], [8.53, 8.057, 10.844], [4.352, 3.371, 7.89], [7.9, 9.873, 12.576], [10.084, 5.055, 5.882], [0.534, 0.724, 6.716], [9.681, 4.266, 10.396], [1.067, 7.062, 6.334], [0.126, 2.129, 11.705], [1.879, 3.473, 17.49], [8.748, 9.251, 8.466], [8.274, 3.358, 5.472], [9.363, 3.619, 7.911], [5.638, 2.512, 8.478], [2.564, 2.315, 12.857], [6.492, 9.999, 11.742], [5.162, 7.61, 14.185], [2.301, 7.96, 9.975], [4.597, 10.316, 5.914], [0.81, 0.624, 8.346], [6.348, 6.304, 9.219], [1.604, 1.441, 11.888], [6.696, 7.853, 14.607], [2.168, 0.381, 9.235], [7.698, 5.417, 9.214], [5.665, 3.33, 12.722], [3.339, 7.2, 15.878], [3.321, 7.256, 17.846], [1.708, 6.133, 17.739], [7.089, 8.474, 19.647], [1.876, 0.437, 22.907], [1.699, 9.838, 19.164], [7.203, 5.784, 19.366], [3.626, 6.836, 23.338], [3.625, 9.643, 23.279], [7.124, 9.645, 23.287], [7.127, 1.586, 23.337], [3.626, 4.394, 23.284], [5.026, 0.905, 18.065], [7.344, 0.507, 19.044], [10.378, 0.449, 18.854], [8.866, 4.44, 21.331], [0.027, 5.742, 19.574], [8.875, 7.162, 21.523], [8.875, 0.44, 22.909], [5.374, 9.688, 21.325], [5.454, 3.551, 17.65], [3.921, 9.706, 15.034], [5.554, 9.806, 19.216], [0.107, 8.535, 19.71], [1.876, 5.688, 22.911], [8.834, 8.531, 17.62], [6.843, 9.417, 14.992], [8.865, 9.689, 21.325], [2.265, 1.049, 18.25], [7.124, 4.396, 23.292], [5.375, 4.44, 21.33], [5.377, 0.439, 22.911], [5.283, 6.421, 17.877], [7.029, 2.21, 17.957], [3.67, 8.848, 19.497], [3.626, 1.584, 23.337], [0.127, 3.025, 21.811], [0.358, 2.116, 17.831], [1.786, 4.761, 19.214], [1.874, 4.436, 21.329], [1.796, 8.716, 17.629], [3.628, 8.274, 21.808], [1.877, 1.91, 21.519], [5.376, 7.161, 21.526], [1.873, 9.685, 21.324], [5.324, 4.863, 19.242], [8.918, 4.619, 19.181], [0.124, 9.644, 23.277], [0.127, 6.836, 23.337], [8.91, 5.868, 17.513], [8.906, 3.0, 17.743], [0.126, 8.273, 21.807], [0.107, 1.317, 15.992], [7.126, 3.03, 21.814], [8.886, 9.664, 19.222], [7.127, 6.838, 23.339], [3.627, 3.025, 21.811], [0.207, 3.21, 19.63], [5.479, 0.049, 16.083], [0.128, 1.585, 23.336], [8.875, 5.69, 22.914], [5.378, 1.912, 21.525], [7.147, 6.842, 15.764], [7.221, 7.134, 17.794], [5.377, 5.689, 22.915], [8.876, 1.913, 21.523], [0.125, 4.394, 23.282], [7.093, 3.295, 19.715], [3.654, 2.435, 17.623], [3.66, 3.291, 19.571], [1.876, 7.159, 21.521], [6.977, 1.357, 16.156], [7.126, 8.279, 21.811], [5.8, 0.917, 12.123], [3.048, 4.49, 12.389], [7.756, 7.425, 13.357], [6.988, 5.177, 12.931], [5.712, 8.973, 17.415], [1.926, 0.19, 15.437], [0.025, 7.161, 18.071], [9.921, 2.677, 14.564], [8.748, 5.107, 15.328], [4.29, 2.305, 13.789], [3.511, 5.875, 19.497], [8.885, -0.14, 15.685], [4.186, 1.798, 15.693]]}, "run_times": ["melt and quench of 2 cells with the learned potential PET-MAD, 64 runs (157 atoms): 2,581 to 6,597 s each on 4 vCPUs (AMD EPYC, Intel Xeon).", "r²SCAN relaxation, 125 runs (157 atoms): 120 to 1,118 s each on 16 vCPUs (AMD EPYC, Intel Xeon).", "HSE06 single point, 4 runs (157 atoms): 373 to 488 s each on 16 vCPUs (AMD EPYC)."]}